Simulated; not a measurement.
{"formula": "V8Ge2C3N3", "space_group": "P-3m1", "property": "electric field gradients and quadrupole couplings", "method": {"name": "r²SCAN", "program": "dft", "known_error": "In our tests on 74 crystals, none a known magnet or with a U, 83 quadrupole couplings lay typically 10% from the measured ones, but small ones can be far off, and in four salts with nearly degenerate d orbitals Fe's Mössbauer splittings were mostly 1.6 to 3 times too large."}, "notes": ["The gradients are for atoms at rest. Vzz is the tensor's principal value of largest size. A coupling is the size of eQVzz/h, for the isotope's tabulated quadrupole moment Q (Stone, IAEA, INDC(NDS)-0833, 2021). A site's number counts its element's sites in the structure's order.", "The gradients are those of the magnetic state, whose order, uneven filling of the orbitals or slight distortion can give a site a gradient or an asymmetry that the structure's symmetry forbids. Where it makes a site's atoms differ, the largest is given. An NQR line leaves out the hyperfine field of that order, which would split it.", "The remaining notes are on the crystal's structure and ground state.", "r²SCAN can give a metal moments that are too large, or that the real one lacks, and can choose the wrong order."], "caution": "Some of these results are doubtful; see the notes after them.", "values": {"sites": {"V1": {"Vzz_1e21_V_per_m2": -0.75, "asymmetry": 0.26, "Vzz_axis": "at 13° to its shortest bond (to C)", "isotope": "51V", "quadrupole_coupling_size_MHz": 0.942, "highest_NQR_line_MHz": 0.201}, "V2": {"Vzz_1e21_V_per_m2": 0.57, "asymmetry": 0.79, "Vzz_axis": "at 51° to its shortest bond (to N)", "isotope": "51V", "quadrupole_coupling_size_MHz": 0.72, "highest_NQR_line_MHz": 0.144}, "V3": {"Vzz_1e21_V_per_m2": -0.97, "asymmetry": 0.73, "Vzz_axis": "at 36° to its shortest bond (to C)", "isotope": "51V", "quadrupole_coupling_size_MHz": 1.22, "highest_NQR_line_MHz": 0.246}, "V4": {"Vzz_1e21_V_per_m2": 2.81, "asymmetry": 0.57, "Vzz_axis": "at 22° to its shortest bond (to N)", "isotope": "51V", "quadrupole_coupling_size_MHz": 3.53, "highest_NQR_line_MHz": 0.732}, "Ge": {"Vzz_1e21_V_per_m2": -19.9, "asymmetry": 0.08, "isotope": "73Ge", "quadrupole_coupling_size_MHz": 94.2, "highest_NQR_line_MHz": 15.7}, "C1": {"Vzz_1e21_V_per_m2": -0.25, "asymmetry": 0.08}, "C2": {"Vzz_1e21_V_per_m2": 0.25, "asymmetry": 0.65}, "N1": {"Vzz_1e21_V_per_m2": 0.22, "asymmetry": 0.85, "isotope": "14N", "quadrupole_coupling_size_MHz": 0.107, "highest_NQR_line_MHz": 0.103}, "N2": {"Vzz_1e21_V_per_m2": 0.25, "asymmetry": 0.89, "isotope": "14N", "quadrupole_coupling_size_MHz": 0.122, "highest_NQR_line_MHz": 0.119}}}, "structure": {"cell": {"a": 2.95, "c": 22.123}, "sites": [["V", "2c", 0, 0, 0.1568], ["V", "2c", 0, 0, 0.3417], ["V", "2d", "1/3", "2/3", 0.0552], ["V", "2d", "1/3", "2/3", 0.4466], ["Ge", "2d", "1/3", "2/3", 0.2488], ["C", "1a", 0, 0, 0], ["C", "2d", "1/3", "2/3", 0.8906], ["N", "1b", 0, 0, 0.5], ["N", "2d", "1/3", "2/3", 0.6086]], "relaxed_in": "r²SCAN", "starting_structure": "a calculated one from the Open Quantum Materials Database"}, "ground_state": {"method": "r²SCAN", "program": "dft", "energy_above_hull_meV_per_atom": 80, "magnetic_order": "antiferromagnetic"}, "notes_on_the_results": {"notes": ["At V2, a coarser mesh of k-points changes the gradient by 5%.", "By Löwdin's projections, V1's d orbitals hold 3.93 electrons, and dxy + dx²−y² − (dxz + dyz)/2 − dz² is +0.01, with z along the axis of Vzz; V3's d orbitals hold 3.77 electrons, and dxy + dx²−y² − (dxz + dyz)/2 − dz² is −0.02, with z along the axis of Vzz; V4's d orbitals hold 3.66 electrons, and dxy + dx²−y² − (dxz + dyz)/2 − dz² is +0.22, with z along the axis of Vzz. These counts move charge from anions to cations, so they compare only between sites with like neighbours, and to about 0.03 electron. A positive imbalance makes Vzz more positive, but uneven p orbitals, which aren't counted, often outweigh it.", "At Ge, C1, C2, N1 and N2, a coarser mesh of k-points may change the gradient by up to a quarter, or by 0.04 × 10²¹ V/m² where it is small.", "Where the asymmetry is near 1, Vzz's sign and axis say little.", "The remaining notes are on the crystal's structure and ground state.", "In its magnetic order, a distortion strains the crystal by up to 0.9% and shifts atoms by up to 0.02 Å, which is averaged out in the structure that is given."]}, "run_times": {"this_property": ["r²SCAN single point with electric field gradients, 2 runs (32 atoms, spin-polarised): 73 s (144 k-points) and 3.0 min (324 k-points) on 16 vCPUs (Intel Xeon).", "r²SCAN single point (32 atoms, 450 k-points, spin-polarised): 2.4 min on 16 vCPUs (Intel Xeon).", "Together these used 1.8 vCPU-hours."]}}